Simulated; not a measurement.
{"formula": "URu2Si2", "space_group": "I4/mmm", "property": "a calculation that gave no result", "of": "relaxed structure and ground state", "method": {"name": "vdW-DF-cx", "program": "VASP 6.6.1", "in_general": "The crystal is relaxed with density functional theory in VASP, a plane-wave PAW code, using vdW-DF-cx, a nonlocal van der Waals functional, with spin. DFT starts from a learned potential's guess (PET-MAD or PET-OMat) where that lies near the starting structure, and from the starting structure too where the guess goes far. A few collinear magnetic orders are tried wherever a moment survives, and the relaxation keeps the starting symmetry unless such an order lowers it. All this is at 0 K, for perfectly ordered crystals, without zero-point energy, spin–orbit coupling or a Hubbard U. VASP gives the energies, forces and stresses, and our own optimiser moves the atoms and the cell, with the stress corrected for the finite cutoff."}, "notes": ["Its times may leave out other runs that it had begun."], "structure": {"relaxed_in": null, "starting_structure": "a measured one from the Crystallography Open Database", "before_relaxation": {"space_group": "I4/mmm", "cell": {"a": 4.13, "c": 9.6}, "sites": [["U", "2a", 0, 0, 0], ["Ru", "4d", 0, 0.5, 0.25], ["Si", "4e", 0, 0, 0.371]]}}, "notes_on_the_results": {"notes": ["The electrons settled in another state when the bands were calculated."]}, "run_times": {"this_calculation": ["VASP, vdW-DF-cx single point, 12 runs: from 32 s (5 atoms, 75 k-points, spin-polarised, light settings) to 9.9 min (10 atoms, 144 k-points, spin-polarised, light settings) on 16 vCPUs (AMD EPYC), summing to 43 min.", "The learned potential PET-OMat, finite-difference Hessian to precondition DFT's relaxation, 3 runs: from 7 s to 9 s (both of those: 5 atoms) on 4 vCPUs (Intel Xeon), summing to 23 s.", "VASP, vdW-DF-cx relaxation, 3 runs (spin-polarised, 3 steps): from 2.6 min (5 atoms, 245 k-points) to 6.1 min (10 atoms, 128 k-points) on 16 vCPUs (AMD EPYC), summing to 14 min.", "VASP, vdW-DF-cx single point with band energies, 3 runs (10 atoms, 300 k-points, bands at 136 k-points, spin-polarised): 14 to 18 min each on 16 vCPUs, summing to 49 min.", "Together these used 28 vCPU-hours."]}}